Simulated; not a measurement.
{"formula": "K3NaFeCl6", "space_group": "C2/c", "property": "lattice thermal conductivity", "of": {"temperature_K": 300}, "method": {"name": "harmonic phonons by finite displacements in r²SCAN+U+rVV10", "program": "Our DFT code for the forces and phonopy 4.13 for the interpolation, with our own scripts for the force constants and sums", "known_error": "In our tests of r²SCAN, 11 of 136 crystals with a measured structure had an imaginary mode, and in 7 crystals whose lowest mode was at 20i to 73i cm⁻¹, VASP's lay within 9 cm⁻¹ of it."}, "notes": ["Wavevectors q are in the reciprocal axes of the conventional cell.", "The remaining notes are on the crystal's structure and ground state.", "The crystal's structure is within 0.1 Å of space group R-3c.", "In our tests on five chlorides and bromides, the gap in r²SCAN with a U was up to 1.5 eV too narrow.", "r²SCAN+U+rVV10 can choose the wrong magnetic order, or give one to a crystal that really has none.", "With a U, an order of the d orbitals can distort a crystal far more than it really does."], "caution": "Some of these results are doubtful; see the notes after them.", "values": {"conductivity_W_per_m_K": null}, "structure": {"cell": {"a": 11.337, "b": 11.904, "c": 8.281, "beta": 93.09}, "sites": [["K", "4e", 0, 0.1283, 0.25], ["K", "8f", 0.1914, 0.4383, 0.3727], ["Na", "4e", 0, 0.7489, 0.25], ["Fe", "4c", 0.25, 0.25, 0], ["Cl", "8f", 0.0661, 0.3555, 0.0464], ["Cl", "8f", 0.1263, 0.083, 0.9188], ["Cl", "8f", 0.2314, 0.314, 0.7084]], "relaxed_in": "r²SCAN+U+rVV10 (U = 2.5 eV on Fe)", "starting_structure": "a measured one from the Crystallography Open Database"}, "ground_state": {"method": "r²SCAN+U+rVV10", "program": "our DFT code", "energy_above_hull_meV_per_atom": 0, "magnetic_order": "antiferromagnetic", "kind_of_order_is_decided_in_this_method": false}, "notes_on_the_results": {"notes": ["No conductivity was calculated, since the Boltzmann equation needs every phonon to be real.", "There are imaginary modes at 1 of the 6 wavevectors that were calculated. The lowest calculated mode is 48i cm⁻¹ at the zone-boundary point q = (1, 0, 0). It has 71% of its kinetic energy on Cl and 25% on K, and moves the atoms mostly along a. Cl moves furthest. So the crystal would distort at 0 K, unless zero-point motion prevents it. Heat can make such a structure stable, which harmonic phonons can't show.", "Its d or f orbitals are ordered, and how its modes split depends on which of their states the search found.", "The remaining notes are on the crystal's structure and ground state.", "The crystal's relaxation began in space group R-3c with 22 atoms in the primitive cell, and didn't keep that symmetry.", "The magnetic order is undecided, since the lowest states are too close to rank with confidence.", "The gap depends on the order: in r²SCAN+U+rVV10 and on the same k-points, another state, with a net moment of 4.0 μB per formula unit, has a gap that is 0.09 eV narrower."]}, "run_times": {"this_property": ["Our DFT code, r²SCAN+U+rVV10 single point, 161 runs (spin-polarised): from 49 s (22 atoms, 32 k-points) to 5.0 min (44 atoms, 16 k-points) on 16 vCPUs, summing to 6.9 h.", "Our DFT code, PBEsol+U single point, 4 runs (22 atoms, spin-polarised): from 16 s (12 k-points, light settings) to 1.9 min (16 k-points) on 4 vCPUs (Intel Xeon), summing to 3.1 min.", "Our DFT code, PBEsol+U search for the lowest filling of the orbitals, 2 runs (22 atoms, 9 k-points, spin-polarised, light settings): 39 to 41 s each on 4 vCPUs (Intel Xeon).", "Our DFT code, PBEsol+U relaxation, 2 runs (22 atoms, spin-polarised): 31 s (16 k-points, 6 steps) and 67 s (96 k-points, 2 steps) on 16 vCPUs (AMD EPYC).", "Our DFT code, PBEsol+U single point with band energies, 2 runs (22 atoms, 96 k-points, spin-polarised): 43 s (bands at 22 k-points) and 54 s (bands at 80 k-points) on 16 vCPUs (AMD EPYC).", "Our DFT code, PBEsol+U DFPT permittivity and Born charges with their ground state (22 atoms, 16 k-points, further k-points of its own for the field's response, spin-polarised): 3.6 min on 16 vCPUs (AMD EPYC).", "phonopy, phonon spectrum and thermal properties from given force constants (22 atoms): 12 s on 4 vCPUs (Intel Xeon).", "phonopy, phonon density of states from given force constants (22 atoms): 2 s on 4 vCPUs (Intel Xeon).", "Together these used 112 vCPU-hours."]}}